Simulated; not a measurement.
{"formula": "GdFe6Sn6", "space_group": "Cmcm", "property": "band gap", "method": {"name": "HSE06, without phonons or spin–orbit coupling", "program": "dft", "known_error": "In our tests HSE06 closed several narrow gaps, of up to 0.3 eV, and an optical one of 0.75 eV. A zero can also be false where the real crystal has a lower symmetry."}, "notes": ["The remaining notes are on the crystal's structure and ground state.", "r²SCAN puts the magnetic metals Cr, Fe and Co too low in energy beside many of their compounds, so one that has been made can seem unstable, most of all where that element is among its competing phases. r²SCAN puts grey tin, the reference for Sn, about 0.1 eV per atom too far below white tin, the metal (against the real difference in Mehl et al., arXiv:2010.07168). So a metal's formation energy can be about 0.1 eV too high for each Sn atom, as our fit to measured intermetallics also finds, with a wide scatter. That changes its energy above the hull only where elemental Sn is a competing phase.", "r²SCAN can give a metal moments that are too large, or that the real one lacks, and can choose the wrong order."], "structure": {"cell": {"a": 9.036, "b": 18.778, "c": 5.429}, "sites": [["Gd", "4c", 0, 0.1276, 0.25], ["Fe", "8d", 0.25, 0.25, 0], ["Fe", "8e", 0.2472, 0, 0], ["Fe", "8g", 0.2476, 0.8749, 0.25], ["Sn", "4c", 0, 0.2951, 0.25], ["Sn", "4c", 0, 0.4596, 0.25], ["Sn", "4c", 0, 0.7891, 0.25], ["Sn", "4c", 0, 0.9582, 0.25], ["Sn", "8g", 0.1618, 0.6247, 0.25]], "relaxed_in": "r²SCAN", "starting_structure": "a calculated one from the Open Quantum Materials Database"}, "values": {"band_gap_eV": 0.0}, "ground_state": {"method": "r²SCAN", "program": "dft", "energy_above_hull_meV_per_atom": 69, "band_gap_eV": 0.0, "band_gap_with_spin_orbit_eV": 0.0, "magnetic_order": "ferrimagnetic"}, "notes_on_the_results": {"notes": ["Neither spin has a gap at the Fermi level in HSE06."]}, "run_times": {"this_property": ["HSE06 single point with band energies, 2 runs (26 atoms, 32 k-points, bands at 10 k-points, spin-polarised): 86 s to 3.6 min each on 32 vCPUs.", "PBEsol+U single point, 2 runs (26 atoms, 9 k-points, spin-polarised): 12 to 13 s each on 4 vCPUs (AMD EPYC).", "PBEsol+U search for the lowest filling of the orbitals (26 atoms, 9 k-points, spin-polarised, light settings): 47 s on 4 vCPUs (AMD EPYC).", "Together these used 2.8 vCPU-hours."]}}